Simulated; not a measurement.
{"formula": "Mn3Cr2V(PO4)6", "space_group": "P1", "property": "Bader charges", "method": {"name": "r²SCAN+U (U = 1.7 eV on Mn, 1 eV on Cr and 1 eV on V), with Bader's analysis of the density", "program": "our DFT code", "known_error": "In our tests on over 100 crystals, our DFT code's and VASP's mean charges of an element differed by 0.01 e in the median, and by about 0.3 e at most, in perchlorates, where our DFT code's match a calculation with all the electrons."}, "notes": ["Sites are numbered by element in the order of the structure's list, and are given only where an element's atoms differ by 0.05 e or more.", "A Bader charge is not an oxidation state: in a salt it's usually smaller, and in an alloy it also counts how the atoms share the space.", "Our own script averages the atoms' charges, and gives any maximum of the density on a bond between two like atoms of a non-metal or metalloid to those atoms.", "The remaining notes are on the crystal's structure and ground state.", "In our tests on oxides, the gap in r²SCAN with a U missed measured ones by 0.5 eV on average, and was about as often too wide as too narrow.", "r²SCAN+U can choose the wrong magnetic order, or give one to a crystal that really has none.", "With a U, an order of the d orbitals can distort a crystal far more than it really does."], "caution": "The crystal's structure or ground state is in some doubt; see the notes after the results.", "structure": {"cell": {"a": 8.24, "b": 8.243, "c": 8.383, "alpha": 62.2, "beta": 62.35, "gamma": 62.45}, "sites": [["Mn", "1a", 0, 0, 0], ["Mn", "1a", 0.2049, 0.206, 0.2073], ["Mn", "1a", 0.4904, 0.5073, 0.498], ["Cr", "1a", 0.3525, 0.3552, 0.3562], ["Cr", "1a", 0.847, 0.8585, 0.8536], ["V", "1a", 0.7042, 0.7056, 0.7131], ["P", "1a", 0.1025, 0.8052, 0.4166], ["P", "1a", 0.2982, 0.6095, 0.9088], ["P", "1a", 0.4051, 0.1102, 0.8018], ["P", "1a", 0.6066, 0.9024, 0.307], ["P", "1a", 0.8001, 0.4037, 0.104], ["P", "1a", 0.8927, 0.3111, 0.6028], ["O", "1a", 0.0355, 0.8496, 0.2586], ["O", "1a", 0.0941, 0.3105, 0.4586], ["O", "1a", 0.0957, 0.772, 0.924], ["O", "1a", 0.1703, 0.9516, 0.4024], ["O", "1a", 0.2434, 0.0411, 0.8451], ["O", "1a", 0.2605, 0.5987, 0.4285], ["O", "1a", 0.2965, 0.4637, 0.1079], ["O", "1a", 0.3281, 0.5397, 0.7591], ["O", "1a", 0.3845, 0.1752, 0.9503], ["O", "1a", 0.4213, 0.2627, 0.5977], ["O", "1a", 0.4567, 0.1033, 0.306], ["O", "1a", 0.4602, 0.6934, 0.8462], ["O", "1a", 0.533, 0.75, 0.3363], ["O", "1a", 0.5949, 0.415, 0.2486], ["O", "1a", 0.6091, 0.9477, 0.7787], ["O", "1a", 0.688, 0.8381, 0.4661], ["O", "1a", 0.7352, 0.3664, 0.5243], ["O", "1a", 0.7606, 0.9229, 0.1034], ["O", "1a", 0.7773, 0.6099, 0.9454], ["O", "1a", 0.8363, 0.4621, 0.6947], ["O", "1a", 0.8565, 0.2433, 0.0283], ["O", "1a", 0.9022, 0.1067, 0.7501], ["O", "1a", 0.9417, 0.7767, 0.6194], ["O", "1a", 0.9457, 0.3824, 0.1758]], "relaxed_in": "r²SCAN+U (U = 1.7 eV on Mn, 1 eV on Cr and 1 eV on V)", "starting_structure": "a calculated one from the Materials Project"}, "values": {"mean_charges_e": {"Mn": 1.86, "Cr": 2.0, "V": 2.28, "P": 3.89, "O": -1.47}, "charges_of_unlike_sites_e": {"Mn1": 1.97, "Mn2": 1.64, "Mn3": 1.96, "O1": -1.53, "O2": -1.5, "O3": -1.43, "O4": -1.54, "O5": -1.48, "O6": -1.42, "O7": -1.5, "O8": -1.52, "O9": -1.54, "O10": -1.45, "O11": -1.49, "O12": -1.39, "O13": -1.47, "O14": -1.48, "O15": -1.43, "O16": -1.43, "O17": -1.46, "O18": -1.44, "O19": -1.43, "O20": -1.4, "O21": -1.46, "O22": -1.48, "O23": -1.42, "O24": -1.54}, "mean_basin_volumes_Å3": {"Mn": 8.4, "Cr": 8.8, "V": 6.9, "P": 2.8, "O": 14.7}}, "ground_state": {"method": "r²SCAN+U", "program": "our DFT code", "energy_above_hull_meV_per_atom": 90, "magnetic_order": "ferrimagnetic", "kind_of_order_is_decided_in_this_method": false}, "notes_on_the_results": {"notes": ["The remaining notes are on the crystal's structure and ground state.", "The crystal's relaxation began in space group R3 with 36 atoms in the primitive cell, and didn't keep that symmetry.", "The magnetic order is undecided, since the lowest states are too close to rank with confidence.", "The gap depends on the order: in r²SCAN+U and on the same k-points, another state, with opposed spins and no net moment, has a gap that is 0.14 eV wider."]}, "run_times": {"this_property": ["Our DFT code, r²SCAN+U single point with Bader charges (36 atoms, 120 k-points, spin-polarised): 4.0 min on 16 vCPUs (AMD EPYC)."]}}